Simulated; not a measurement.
{"formula": "SiS2", "space_group": "P2_1/c", "property": "point defect", "of": {"defect": "O on S's site", "site": ["S", "4e", 0.2521, 0.1412, 0.4903]}, "method": {"name": "HSE06 supercell at one k-point, with the atoms held where r²SCAN+rVV10 left them after a search in PBEsol, and corrected for its size", "program": "VASP 6.6.1, with our DFT code for the band gap and the permittivities, and pydefect 0.10.1 for the correction", "known_error": "This sort of defect wasn't checked systematically, but donors' levels deeper than 0.1 eV were 0.3 eV from measured ones on average, and anion vacancies' 0.5 eV; it binds localised holes less deeply than our study in r²SCAN, by up to 2 eV in the widest gaps."}, "notes": ["Charges from +2 to −2 were calculated, in a supercell of 48 atoms whose images lie 10.8 Å apart. There, at one mean-value k-point, away from Γ, VASP relaxed 17 defect structures with PBEsol, and then, with r²SCAN+rVV10, the best at each charge that the defect held. A relaxation stops, often at its first step in the second functional, once it is predicted to gain under 4 meV more in the first or 8 meV in the second, and that gain is counted. One that runs out of steps may have up to 50 meV left. The size correction (after Kumagai and Oba) uses a static permittivity of 4.1 to 6.7 by axis. Of two sites it is on the one that is lowest at a charge of 0, by 0.36 eV in PBEsol. Its other charges were started only there, and on another site its levels may differ.", "An electron that might trap itself beside it wasn't sought. Only the nearest neighbours are listed, so longer bonds may be left out.", "The remaining notes are on the crystal's structure and ground state.", "The gap in r²SCAN+rVV10 is typically 20 to 30% too narrow, by our tests."], "caution": "Some of these results are doubtful; see the notes after them.", "values": {"host_band_gap_eV": 4.08, "stable_charges": [0], "transition_levels": []}, "structure": {"cell": {"a": 6.192, "b": 7.814, "c": 5.843, "beta": 103.78}, "sites": [["Si", "4e", 0.1223, 0.1352, 0.1171], ["S", "4e", 0.2286, 0.6065, 0.5115], ["S", "4e", 0.2521, 0.1412, 0.4903]], "relaxed_in": "r²SCAN+rVV10", "starting_structure": "a calculated one from the Materials Project"}, "ground_state": {"method": "r²SCAN+rVV10", "program": "our DFT code", "energy_above_hull_meV_per_atom": 0, "magnetic_order": "none"}, "notes_on_the_results": {"notes": ["VASP then ran HSE06 on three of the defect's structures and on the perfect cell, with the atoms held. Those are the states that were stable in r²SCAN or might become so, and the hybrid hasn't tested any other charge. The valence-band top is the perfect cell's highest level, moved by r²SCAN's step from its k-point to the true top, and the gap of 4.1 eV is HSE06's by our DFT code.", "The defect is neutral at every Fermi level, with no level found in the gap. No positive state was found to be stable in the gap (though the crossing (+1/0) lies only 0.25 eV inside the valence band). No negative state was found to be stable in the gap (though the crossing (0/−2) lies only 0.34 eV inside the conduction band).", "Counting from the valence-band top, the study from r²SCAN+rVV10's energies, in the same gap, has (+1/0) at 0.17 eV. That study's energy at a charge of +1 isn't plain r²SCAN's, whose self-interaction tends to spread a carrier. The trapped hole's energy is taken from its orbital, as calculated in the same structure without that carrier.", "At a charge of 0, it has 2 Si at 1.65 Å, where S had 2 Si at 2.13 Å, and lies 0.8 Å off the site.", "HSE06 often makes so wide a gap too narrow, by a few tenths of an eV or, in the widest, by over 2 eV, so levels may lie further from one edge or both than is given, and one just inside the true gap may be missed."]}, "run_times": {"this_property": ["Our DFT code, r²SCAN single point, 2 runs (12 atoms): 7 s (36 k-points) and 8 s (150 k-points) on 4 vCPUs.", "Our DFT code, r²SCAN single point with band energies, 3 runs (12 atoms): from 8 s (36 k-points, bands at 20 k-points) to 20 s (36 k-points, bands at 109 k-points) on 4 vCPUs (Intel Xeon), summing to 38 s.", "Our DFT code, HSE06 single point with band energies (12 atoms, 20 k-points, bands at 5 k-points): 48 s on 16 vCPUs (AMD EPYC).", "Our DFT code, r²SCAN DFPT Γ-point phonons, permittivity and Born charges with their ground state (12 atoms, 36 k-points, further k-points of its own for the field's response): 50 s on 4 vCPUs (Intel Xeon 6975P-C).", "pydefect, finite-size charge corrections, 25 runs: 2 to 3 s each on 4 vCPUs, summing to 64 s.", "Its runs, timed or not, include those on the perfect crystal, and the semilocal search for the defect's structures."]}}